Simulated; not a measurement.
{"formula": "Rb3Ce2BiSe6", "space_group": "C2/m", "property": "a calculation that gave no result", "of": {"calculation": "an absorption spectrum", "settings": {"gap": "HSE06", "wavelength": 589, "thickness": 500}}, "method": {"name": "an absorption spectrum, for the crystal as relaxed in r²SCAN+rVV10", "program": "dft"}, "notes": ["The remaining notes are on the crystal's structure and ground state.", "r²SCAN leaves the 4f electron of trivalent Ce at the Fermi level, which can make an insulator a metal. A partly filled 4f shell has several states in r²SCAN, and a calculation can end in one that is up to 0.1 eV per atom above the lowest.", "With spin–orbit coupling a gap in r²SCAN+rVV10 is usually too narrow, so it needn't be nearer the real one than the gap without.", "r²SCAN+rVV10 can choose the wrong magnetic order, or give one to a crystal that really has none."], "caution": "The crystal's structure or ground state is in some doubt; see the notes after the results.", "structure": {"cell": {"a": 7.554, "b": 13.077, "c": 8.283, "beta": 107.67}, "sites": [["Rb", "2a", 0, 0, 0], ["Rb", "4g", 0, 0.3339, 0], ["Ce", "4h", 0, 0.1667, 0.5], ["Bi", "2d", 0, 0.5, 0.5], ["Se", "4i", 0.2364, 0, 0.7037], ["Se", "8j", 0.2335, 0.3343, 0.7039]], "relaxed_in": "r²SCAN+rVV10", "starting_structure": "a calculated one from the Alexandria database"}, "ground_state": {"method": "r²SCAN+rVV10", "program": "dft", "energy_above_hull_meV_per_atom": 0, "magnetic_order": "antiferromagnetic"}, "notes_on_the_results": {"notes": ["The electrons settled in another state when the spectrum was calculated.", "The remaining notes are on the crystal's structure and ground state.", "Beside the open 4f shell of trivalent Ce, the gap in r²SCAN+rVV10 usually opens at the 4f levels, and one of this size was typically a third of HSE06's in our tests."]}, "run_times": {"this_calculation": ["r²SCAN+rVV10 single point with independent-particle optics (12 atoms, 100 k-points, 1 k-point for the optics, 44 empty bands, spin-polarised): 3.2 min on 16 vCPUs (AMD EPYC)."]}}